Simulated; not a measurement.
{"formula": "CaNi2Sn", "space_group": "R-3m", "property": "orbital make-up of the electronic states", "method": {"name": "r²SCAN, with Löwdin's projections of the states", "program": "our DFT code", "known_error": "In our tests on 61 crystals, our DFT code and VASP agreed within 0.05 eV on a centre and 1 point on a share nine times in ten, but another choice of orbitals often changes a share by 10 to 60% of itself, and typically moves a centre by 0.1 eV, or by 0.3 for an early metal's d and 0.7 for a metal's p."}, "notes": ["Our DFT code projects the states on free atoms' orbitals, made orthogonal by Löwdin's method, and our own script averages over energy, so counts and shares are approximate.", "A shell's centre is the mean energy of the middle 80% of its filled states, over all its element's atoms, and its marks are the means around their 10% and 90% points. Its count includes its share of the bonds, so a formally empty shell has one too.", "Energies are from the Fermi level, and states are counted down to −12 eV, or −17 for Sn 5s and Sn 5p. A shell may have gaps between its marks, so its centre is a mean and needn't be a level. Weight in a distant band can pull a mark far out, and the centre too.", "Densities of states are of both spins, and are converged to about 5%, except beside narrow peaks and in dips. Those at the Fermi level are averaged over about 0.1 eV, so beside a steep edge they take in its tail.", "The rest of the states lies in shells that aren't named, such as most elements' outer s, or in no orbital, as between the atoms. Most metals' empty p shells aren't projected on, so their neighbours' counts and shares take in part of that weight.", "The empty d shell of Ca is projected on for the shares, and not for the counts.", "The d shell of Ca is wide enough to take in part of the neighbours' states, so its weight at the Fermi level can be too high.", "These states are calculated without spin–orbit coupling, which would split Sn 5p."], "structure": {"cell": {"a": 4.322, "c": 14.687}, "sites": [["Ca", "3a", 0, 0, 0], ["Ni", "6c", 0, 0, 0.1888], ["Sn", "3b", 0, 0, 0.5]], "relaxed_in": "r²SCAN", "starting_structure": "a calculated one from the Alexandria database"}, "values": {"filled_shells": {"Ni 3d": {"electrons_per_atom": 9.0, "centre_eV": -1.67, "lower_mark_eV": -2.9, "upper_mark_eV": -0.8}, "Sn 5s": {"electrons_per_atom": 1.5, "centre_eV": -8.25, "lower_mark_eV": -9.4, "upper_mark_eV": -4.6}, "Sn 5p": {"electrons_per_atom": 3.5, "centre_eV": -3.19, "lower_mark_eV": -5.2, "upper_mark_eV": -0.7}}, "states_at_the_fermi_level_per_eV_per_atom": 0.57, "mean_states_per_eV_per_atom_in_ranges_from_the_fermi_level": {"−1.5 to 0 eV": 1.5, "−0.3 to 0 eV": 0.61, "0 to 0.3 eV": 0.56, "0 to 1.5 eV": 0.46}, "shares_at_the_fermi_level_percent": {"Ni 3d": 54, "Sn 5p": 21, "Ca 3d": 9, "Sn 5s": 1, "the rest": 14}, "states_at_the_fermi_level_per_eV_per_atom_of_its_element": {"Ca 3d": 0.21, "Ni 3d": 0.62, "Sn 5s": 0.024, "Sn 5p": 0.48}}, "ground_state": {"method": "r²SCAN", "program": "our DFT code", "energy_above_hull_meV_per_atom": 49, "magnetic_order": "none"}, "notes_on_the_results": {"notes": ["Within 1.5 eV of the Fermi level the density of states, per eV and atom and averaged over about 0.1 eV, is highest (3.69) at −0.95 eV. It stays above half of that from −1.13 to −0.83 eV. Within 1.5 eV of the Fermi level it is lowest (0.28) at +0.85 eV.", "The remaining notes are on the crystal's structure and ground state.", "Another structure of this formula, one from Alexandria in space group Pmma, lies 5 meV per atom below the crystal."]}, "run_times": {"this_property": ["Our DFT code, r²SCAN single point with density of states, 2 runs (4 atoms, 10×10×10 k-mesh, 18×18×18 k-mesh for the density of states): 38 s each on 4 vCPUs (AMD EPYC).", "Of these, the runs added for the analysis of the shells (methods run: r²SCAN) used 2.5 vCPU-minutes.", "Of these, the runs added for the analysis of the Fermi level (methods run: r²SCAN) used 2.5 vCPU-minutes.", "A calculation may also rest on runs that weren't added for it."]}}